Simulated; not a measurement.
{"formula": "V6SnAs", "space_group": "Pm-3", "property": "plasma frequency and Fermi velocity", "method": {"name": "r²SCAN", "program": "The DFT code and BoltzTraP2 26.3.1", "known_error": "In our tests on 28 metals, its plasma frequencies missed the measured ones by 13% in the median and were mostly too high, most of all in the magnets Fe and FeSn, at 1.7 and 2.6 times the measured."}, "notes": ["BoltzTraP2 interpolated the bands from 121 irreducible k-points. The sums over the Fermi surface are at 300 K, without spin–orbit coupling. The plasma frequency is Drude's, unscreened. All electrons are taken to have one mean free path λ, which isn't calculated. Correlations that make electrons heavier are left out."], "structure": {"cell": {"a": 4.824}, "sites": [["V", "6f", 0.2618, 0, 0.5], ["Sn", "1a", 0, 0, 0], ["As", "1b", 0.5, 0.5, 0.5]], "relaxed_in": "r²SCAN", "starting_structure": "a calculated one from the Open Quantum Materials Database"}, "values": {"plasma_frequency_eV": 3.07, "rms_fermi_velocity_1e5_m_per_s": 2.64, "resistivity_times_mean_free_path_1e-16_ohm_m2": 15.3}, "ground_state": {"method": "r²SCAN", "program": "dft", "energy_above_hull_meV_per_atom": 38, "magnetic_order": "none"}, "notes_on_the_results": {"notes": ["On their own k-mesh, these sums have 0.73 states per eV and atom at the Fermi level."]}, "run_times": {"this_property": ["r²SCAN single point with band energies, 2 runs (8 atoms, 432 k-points): 8 s (bands at 48 k-points) and 10 s (bands at 121 k-points) on 4 vCPUs (AMD EPYC).", "r²SCAN single point with band energies (8 atoms, 432 k-points, bands at 320 k-points): 13 s on 16 vCPUs (AMD EPYC).", "BoltzTraP2, band interpolation and Boltzmann transport, 2 runs (8 atoms, 8 bands): 6 s (48 irreducible k-points) and 6 s (121 irreducible k-points) on 4 vCPUs (AMD EPYC).", "Together these used 5.5 vCPU-minutes."]}}